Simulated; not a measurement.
{"formula": "ScVF6", "space_group": "Fm-3m", "property": "dielectric response", "method": {"name": "r²SCAN+U (U = 1 eV on V) finite displacements for the vibrations and the Born charges, by forces and Berry phases, and HSE06 perturbation theory for the electronic permittivity, at 0 K, in its magnetic order and averaged over that order's domains", "program": "dft", "known_error": "In our tests of this method on magnetic insulators in which HSE06 gave a value, most of them with a U, the electronic permittivity was typically 5% from the measured one (12 crystals, whose mean errors reached 10%), and the static one typically 7% (15, many measured at room temperature, whose mean errors reached 21%)."}, "notes": ["Perturbation theory here doesn't take r²SCAN with spin, so the electronic permittivity is HSE06's, on the same structure.", "The indices and the reflectance, at normal incidence, hold well below the gap and above the vibrations, and the polarisability is by Clausius and Mossotti's relation.", "Tensors have x along a and y in the plane of a and b, and a Born tensor is that of the atom at its site's listed position, with a row for each direction of the field.", "The listed frequencies are harmonic, at Γ and transverse, with each degenerate set given once, and a negative one is imaginary. Stability away from Γ wasn't calculated.", "The remaining notes are on the crystal's structure and ground state.", "In our tests on five chlorides and bromides, the gap in r²SCAN with a U was up to 1.5 eV too narrow. We have tested no fluoride, whose gap may be several eV too narrow.", "r²SCAN+U can choose the wrong magnetic order, or give one to a crystal that really has none."], "caution": "Some of these results are doubtful; see the notes after them.", "structure": {"cell": {"a": 7.9}, "sites": [["Sc", "4a", 0, 0, 0], ["V", "4b", 0.5, 0.5, 0.5], ["F", "24e", 0.2547, 0, 0]], "relaxed_in": "r²SCAN+U (U = 1 eV on V)", "starting_structure": "a calculated one, made by putting other elements into a structure from the Materials Project or the Crystallography Open Database and relaxing it with the learned potential PET-OMat"}, "values": {"static_permittivity": null, "electronic_permittivity": 2.14, "ionic_permittivity": null, "refractive_index": 1.46, "principal_refractive_indices": [1.463, 1.463, 1.463], "birefringence": 0.0, "reflectance_below_the_gap": 0.035, "electronic_polarisability_Å3_per_formula_unit": 8.1, "static_permittivity_tensor": null, "electronic_permittivity_tensor": [[2.14, 0, 0], [0, 2.14, 0], [0, 0, 2.14]], "born_charges_e": [{"site": "Sc", "mean": 4.07}, {"site": "V", "mean": 3.66}, {"site": "F", "mean": -1.29, "tensor": [[-2.65, 0, 0], [0, -0.61, 0], [0, 0, -0.61]]}], "infrared_active_frequencies_cm-1": [230, 397, 499], "permittivity_that_each_adds": null, "other_optical_frequencies_cm-1": [-33, 165, 252, 396, 662], "highest_polar_longitudinal_frequency_cm-1": 703}, "ground_state": {"method": "r²SCAN+U", "program": "dft", "energy_above_hull_meV_per_atom": 6, "magnetic_order": "antiferromagnetic"}, "notes_on_the_results": {"notes": ["The static permittivity is too unsure to count as a result. A vibration at Γ is imaginary, at 33i cm⁻¹, so in r²SCAN+U the crystal would distort, unless zero-point motion or heat holds it. The ions' response holds only at a minimum. Moving the atoms along the vibration at 33i cm⁻¹ would lower the space group to I4/m, R-3 or C2/m, or further, depending on how its components are combined. As calculated, the static permittivity would be 6.21.", "The lowest optical vibration's kinetic energy is 100% F, and the highest one's 100% F.", "The structure's symmetry forbids piezoelectricity.", "For comparison, the crystal was relaxed again and calculated wholly in PBEsol, with a U of 2.4 eV on V. Its volume there is 1.1% smaller, and its space group is C2/m. Its gap on the k-mesh is then 1.68 eV. That gives a mean electronic permittivity of 2.45 and a static one of 6.99, with the lowest vibration at 13i cm⁻¹. That relaxation, and any run in PBEsol with phonons or Berry phases, count in this record's times, but not in its values."]}, "run_times": {"this_property": ["r²SCAN+U finite-difference Γ-point phonons with their ground state (16 atoms, 64 k-points, spin-polarised): 6.6 min on 16 vCPUs (AMD EPYC).", "r²SCAN+U single point with Berry-phase polarisation, 15 runs (16 atoms, 6×6×6 k-mesh, spin-polarised): 24 to 97 s each on 16 vCPUs (AMD EPYC), summing to 16 min.", "HSE06 single point (16 atoms, 24 k-points, spin-polarised): 2.5 min on 16 vCPUs (AMD EPYC).", "HSE06 DFPT permittivity and Born charges with their ground state (16 atoms, 24 k-points, further k-points of its own for the field's response, spin-polarised): 3.4 min on 32 vCPUs (AMD EPYC).", "PBEsol+U single point, 4 runs (16 atoms, spin-polarised): from 8 s (24 k-points, light settings) to 16 s (32 k-points) on 4 vCPUs (AMD EPYC), summing to 45 s.", "PBEsol+U search for the lowest filling of the orbitals, 2 runs (16 atoms, 15 k-points, spin-polarised, light settings): 9 to 55 s each on 4 vCPUs (AMD EPYC).", "PBEsol+U relaxation, 2 runs (16 atoms, spin-polarised): 21 s (192 k-points, 2 steps) and 31 s (32 k-points, 16 steps) on 16 vCPUs (AMD EPYC).", "PBEsol+U single point with band energies, 2 runs (16 atoms, 192 k-points, spin-polarised): 15 s (bands at 24 k-points) and 18 s (bands at 73 k-points) on 16 vCPUs (AMD EPYC).", "PBEsol+U DFPT Γ-point phonons, permittivity and Born charges with their ground state (16 atoms, 64 k-points, further k-points of its own for the field's response, spin-polarised): 2.0 min on 16 vCPUs (AMD EPYC).", "Together these used 9.4 vCPU-hours."]}}